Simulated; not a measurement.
{"formula": "Na3GdF7", "space_group": "P1", "property": "relaxed structure and formation energy", "method": {"name": "r²SCAN", "program": "dft", "known_error": "On oxides and halides in our tests, it missed measured formation enthalpies by 0.07 eV per atom and volumes by 1% on average. Its competing phases and elements may have used any of our builds. Put on one zero, their energies agreed within 0.13 meV per atom in nine of ten, but about one magnetic run in fifty ended in another state."}, "notes": ["A learned potential took the relaxation's first steps, and DFT finished it. No distortion of lower symmetry was looked for, except any that an order of spins or orbitals brings, so the crystal may be unstable against one.", "The hull is built from a list of measured and predicted phases of these elements, in the same method. Most of those were relaxed by a learned potential and then loosely by DFT, which in a few left the potential's cell as it was.", "A label such as Na1 counts that element's sites, in the structure's order.", "The formation energy is relative to bcc Na, ferromagnetic hcp Gd and F₂ molecules.", "Our list of phases has no other structure of this formula, so none was compared.", "r²SCAN can choose the wrong magnetic order, or give one to a crystal that really has none."], "caution": "Some of these results are doubtful; see the notes after them.", "structure": {"cell": {"a": 5.659, "b": 5.681, "c": 6.166, "alpha": 115.97, "beta": 116.24, "gamma": 91.16}, "sites": [["Na", "1a", 0, 0, 0], ["Na", "1a", 0.2616, 0.7006, 0.4409], ["Na", "1a", 0.5665, 0.5669, 0.0167], ["Gd", "1a", 0.8697, 0.3012, 0.5687], ["F", "1a", 0.1847, 0.6857, 0.7719], ["F", "1a", 0.186, 0.3368, 0.9666], ["F", "1a", 0.4416, 0.9644, 0.2881], ["F", "1a", 0.6123, 0.1189, 0.7053], ["F", "1a", 0.6423, 0.5989, 0.6817], ["F", "1a", 0.8499, 0.3575, 0.2266], ["F", "1a", 0.9505, 0.9224, 0.3211]], "relaxed_in": "r²SCAN", "before_relaxation": {"source": "a calculated one from the Alexandria database", "space_group": "Cm", "cell": {"a": 8.152, "b": 8.062, "c": 6.458, "beta": 129.07}, "sites": [["Na", "2a", 0, 0, 0], ["Na", "4b", 0.03, 0.2272, 0.533], ["Gd", "2a", 0.5367, 0, 0.987], ["F", "2a", 0.2172, 0, 0.875], ["F", "2a", 0.5773, 0, 0.6802], ["F", "2a", 0.8892, 0, 0.2531], ["F", "4b", 0.1345, 0.2728, 0.2628], ["F", "4b", 0.3975, 0.2517, 0.7698]]}}, "values": {"formation_energy_eV_per_atom": -3.162, "energy_above_hull_meV_per_atom": 74, "cohesive_energy_eV_per_atom": 4.38, "band_gap_eV": 1.03, "gap_is_direct": true, "least_direct_gap_eV": 1.03, "density_g_per_cm3": 3.87, "volume_Å3_per_atom": 14.01, "magnetic_order": "ferrimagnetic", "kind_of_order_is_decided_in_this_method": false, "net_moment_μB_per_formula_unit": 6.0, "dimensions_of_bonding": 3, "is_polar": true, "nearest_neighbours_Å": {"F–F": 2.03, "Gd–F": 2.2, "Na–F": 2.23}, "neighbours": {"Na1, Na2 and Na3": "7 F at 2.23 to 2.56 Å", "Gd": "7 F at 2.20 to 2.39 Å", "F1, F2, F5, F6 and F7": "1 Gd at 2.20 to 2.23 Å and 3 Na at 2.23 to 2.56 Å", "F3 and F4": "1 F at 2.03 Å, 1 Gd at 2.39 Å and 3 Na at 2.41 to 2.53 Å"}, "shortest_distances_of_other_pairs_Å": {"Na–Na": 3.45, "Na–Gd": 3.45}, "lowest_mixture_of_other_formulas": [{"formula": "NaGdF4", "space_group": "P3", "share_of_atoms": 0.545, "formation_energy_eV_per_atom": -3.957, "structure_is_by_analogy": true}, {"formula": "NaF", "space_group": "Fm-3m", "share_of_atoms": 0.364, "formation_energy_eV_per_atom": -2.951, "structure_is_from": "the Materials Project"}, {"formula": "F2", "space_group": "C2/c", "share_of_atoms": 0.091, "formation_energy_eV_per_atom": -0.048, "structure_is_from": "the Materials Project"}], "energy_above_that_mixture_meV_per_atom": 74}, "notes_on_the_results": {"notes": ["The crystal's relaxation began in space group Cm with 11 atoms in the primitive cell, and didn't keep that symmetry.", "Through their 7 F, Na1 and Na3 each share edges with 6 Na and 3 Gd, and corners with 2 Na and 1 Gd. Through its 7 F, Na2 shares edges with 6 Na and 2 Gd, and corners with 2 Na and 3 Gd. Through its 7 F, Gd shares edges with 8 Na, and corners with 5 Na.", "The magnetic order is undecided, since the lowest states are too close to rank with confidence.", "The band gap is direct, at the zone-boundary point k = (0.5, 0, −0.5). Both edges of the gap belong to the majority spin. The conduction bands are as low at the zone-boundary point k = (0, 0.5, −0.5), to within 0.01 eV. Here k is in the reciprocal axes of the conventional cell.", "At its size, the gap in r²SCAN is typically 20 to 40% too narrow, by our tests, and can be under half the real one."]}, "run_times": {"relaxation_and_ground_state": ["The learned potential PET-OMat, first guess at the structure, which DFT may not use (11 atoms): 13 s on 4 vCPUs (AMD EPYC).", "r²SCAN single point (11 atoms, 60 k-points, spin-polarised): 29 s on 4 vCPUs (Intel Xeon).", "r²SCAN single point, 16 runs (spin-polarised): from 5 s (11 atoms, 192 k-points, light settings) to 3.1 min (44 atoms, 192 k-points) on 16 vCPUs, summing to 9.4 min.", "r²SCAN relaxation, 3 runs (spin-polarised, 10 steps): from 41 s (11 atoms, 245 k-points) to 5.0 min (44 atoms, 36 k-points) on 16 vCPUs (Intel Xeon), summing to 6.8 min.", "r²SCAN single point, 41 runs (spin-polarised): from 16 s (11 atoms, 36 k-points, light settings) to 7.8 min (11 atoms, 768 k-points) on 4 vCPUs (Intel Xeon), summing to 47 min.", "r²SCAN relaxation (11 atoms, 4×4×4 k-mesh, spin-polarised, 6 steps): 2.1 min on 4 vCPUs (Intel Xeon).", "r²SCAN single point with band energies (11 atoms, 768 k-points, bands at 245 k-points, spin-polarised): 1.7 min on 16 vCPUs (Intel Xeon).", "r²SCAN single point with band energies, 2 runs (11 atoms, 768 k-points, spin-polarised): 3.5 min (bands at 74 k-points) and 4.4 min (bands at 45 k-points) on 4 vCPUs (Intel Xeon).", "Together these used 8.6 vCPU-hours."]}}